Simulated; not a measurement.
{"fragment": "SiH3N(CH3)2", "formula": "SiC2H9N", "covered_by": "CO*, 4 in the cell, or 3.4 a nm²", "face": "CoSi(100)", "about": "Part of a network of reactions for the thermal atomic layer deposition of CoSi on itself. The slab was cut from the crystal at rev-vdW-DF2's lattice (a = 4.419 Å), and is 7.5 Å thick, with its lowest 50% of atoms held and Co and Si outermost. In rev-vdW-DF2 it had the lowest surface energy, by only 1 to 3%, of 29 endings of 6 low-index faces that aren't polar, each in its smallest cell, at chemical potentials midway between those of the film's equilibria with its two neighbouring solids. In rev-vdW-DF2's tests of this slab with Cl, CO and an adatom, a finer k-mesh than the energies' moved an energy of adsorption by up to 0.008 eV (0.5%), a wider cell (where the site was the same) by 0.005 eV (0.3%), and more held layers by 0.01 eV (0.7%), where the percentages are of those energies' mean size. The clean slab has no moment in rev-vdW-DF2, but r²SCAN+rVV10 has a magnetic state that is 20 meV an atom lower, which isn't used.", "method": "Plane-wave PAW DFT in our DFT code. rev-vdW-DF2 made the structures and vibrations, from starts that learned potentials proposed, and r²SCAN+rVV10, optB88-vdW and RPBE are single points on those structures. optB88-vdW is close kin to rev-vdW-DF2, so their agreement shows little. RPBE has no dispersion, so it binds large fragments too weakly, to the slab and to each other. A star marks what is adsorbed. Energies are electronic, with no zero-point energy unless they say so. PET-MAD ran with D3 dispersion. The slab is Co48Si48, with its lowest 48 atoms held, in a cell of 1.17 nm² by 27.5 Å, with a dipole correction. Its k-mesh is 2×2 shifted for structures and 3×3 for energies, which are extrapolated from a Gaussian smearing of 0.2 eV. Each energy had a search for lower electronic states. rev-vdW-DF2's also tested for a magnet, and the other methods have spin only where it found one. In a bond or a structure the slab's atoms are marked (s) and the layer's (l), and z is from the slab's highest atom under the layer alone. Atoms count as bonded within 1.22 times the sum of their covalent radii plus 0.1 Å, and hollows of different stacking aren't told apart. Wavenumbers are with the slab held still, so by the reduced mass the stretch of a bond to one of its atoms is too low, by up to about half where that atom is much the lighter. The layer is held still too, so the stretch of a heavy atom's bond to one of its light atoms can be several times too low. The layer's copies are spectators, and whatever the equation names is added to them. Every structure has that same count, which stay whole on the slab but are arranged anew, and its energy is taken against the layer alone, as its own search arranged it, which needn't be the lowest way. What is added can squeeze the spectators into the rest of a small cell, which can cost more than on a wide face at this coverage. Only a metal atom that is added, bare or in a complex, may bond to spectators, and not if one of its ligands is their like. Any other bond to one counts as another species, and so as another step. Whether such a layer would form, or last at a process's temperature, isn't tested here.", "the_layer_alone_in_rev-vdW-DF2": {"copies_by_their_bonds": {"C to 1 Co": 4}}, "known_errors": ["Against 9 binding energies of H, O and small molecules on Ru, Rh and Ir, derived from measurements, the mean absolute error was 0.33 eV (29% of the mean size) in rev-vdW-DF2, 0.49 (43%) in r²SCAN+rVV10, 0.33 (29%) in optB88-vdW and 0.29 (25%) in RPBE. In rev-vdW-DF2, all of them were too strong. RPBE's error is mostly that of NH₃ and two alkanes, which it binds too weakly or not at all. In rev-vdW-DF2, 7 differences between them of over 0.2 eV (0.61 on average) were 25% off, and 100% had the right sign. So rev-vdW-DF2 missed our pass mark (0.2 eV and 25%, with differences under 50% off and 85% right in sign). Trends between faces are barely tested. No measured case had a halogen, a precursor or a large ligand, or was on Mo or a compound.", "That check is of clean faces. Among spectators only two values were checked, water's binding among O on Ru and CO's barrier to burning among O on Rh (with 0.44 of a layer, against the measured 0.5), and the mean absolute error was 0.18 eV (20% of the mean size) in rev-vdW-DF2, 0.33 (37%) in r²SCAN+rVV10, 0.18 (21%) in optB88-vdW and 0.27 (30%) in RPBE. These are too few for a pass.", "A lower arrangement may exist. A fragment that is no step's reactant has seldom had such a start.", "Of 161 random states and tops on covered faces, a search twice as long from another seed found one lower by over 0.1 eV for 29 (18%), by 1.12 eV at most, and only a higher one for 25. It found one for 1 of the 2 that had none.", "In 14 random cases with no spin in the narrower cells, VASP's r²SCAN+rVV10 gave the saddles' heights over their two ends within 0.008 eV of this program's on average (1.0% of their mean size), and 0.04 eV at worst."], "search": "The learned potential PET-MAD relaxed 56 starts, and then 32 changes to the lowest. The starts brought the free molecule down onto the layer or into a hole in it, or took its poses from the clean face, so a lower form may lie behind a barrier. Some were set aside, as it broke up (11 starts). Another learned potential relaxed the lowest again. DFT relaxed 6 of the proposed structures.", "reaction": "SiH3N(CH3)2(g) → SiH3N(CH3)2*", "its_energy_eV": {"covered": {"rev-vdW-DF2": -2.26, "r²SCAN+rVV10": -2.56, "optB88-vdW": -2.21, "RPBE": -0.85, "range": "1.71 eV, 87% of their mean size (0.35 eV without RPBE)", "signs": "agree"}}, "entrance": "PET-MAD pressed the molecule through the layer onto the slab and lifted it off in several ways, and DFT relaxed only the highest point of the lowest one or two, with the height of its centre held and springs that keep its bonds from stretching far, which can raise it. A point whose layer then moved by over 0.8 Å is passed over, so the easiest way in may be lower. It lay 2.1 Å from the slab, and at -0.53 eV against the free molecule in rev-vdW-DF2. So no clear barrier over the gas was seen, but the potential may hide one further in. The layer moved by up to 0.4 Å in that relaxation, so a point further in may lie higher.", "in_rev-vdW-DF2": {"bonded": "N to 1 Si; Si to 1 Co and 1 Si; H to 1 Co", "bonds_to_the_slab_Å": {"N5–Si(s)": [1.99], "Si10–Co(s)": [2.22], "Si10–Si(s)": [2.86], "H13–Co(s)": [1.5]}, "own_bonds_Å": {"C1–N5": 1.48, "N5–C6": 1.49, "N5–Si10": 1.88, "Si10–H11": 1.5, "Si10–H12": 1.5, "Si10–H13": 1.89}, "bader_charge_e": -0.06, "bader_charges_e": {"C1": 0.29, "N5": -1.5, "C6": 0.28, "Si10": 2.2}, "work_function_eV": {"the_layer_alone": 5.53, "with_it": 4.89}, "wavenumbers_cm-1": "95 100 133 197 213 250 266 292 319 345 430 449 486 568 625 738 792 885 955 1008 1071 1108 1144 1210 1379 1406 1416 1422 1437 1443 1927 2109 2144 2900 2937 2984 3008 3023 3059", "to_the_nearest_spectators_Å": ["H11–C(l) 2.61", "C1–C(l) 3.25", "H13–C(l) 3.63"], "structure_Å": "C1 0.00 0.00 2.69; H2 -0.78 0.77 2.59; H3 -0.34 -0.93 2.22; H4 0.20 -0.19 3.76; N5 1.24 0.48 2.03; C6 1.63 1.79 2.61; H7 0.85 2.53 2.40; H8 2.57 2.13 2.15; H9 1.77 1.68 3.70; Si10 2.66 -0.75 2.05; H11 1.98 -2.04 2.39; H12 3.40 -0.36 3.29; H13 4.00 0.26 1.17; Si(s) 1.16 0.63 0.04; Co(s) 3.42 -0.45 -0.02; C(l) 0.09 -3.73 1.76; C(l) -3.08 -0.44 1.76; C(l) 6.53 2.79 1.75"}, "notes": ["So that value says nothing of the layer's effect, and isn't given."], "doubts": ["Some of these results are doubtful; see the notes after them."], "notes_on_the_results": {"doubts": ["In rev-vdW-DF2 1 of 6 starts of SiH3N(CH3)2* didn't stay as they were. The lowest of those became SiH2N(CH3)2* + H*, 0.52 eV above the given state, which may be short-lived.", "On PET-MAD 11 of 56 starts of SiH3N(CH3)2* broke up, so it may split where it reaches the slab, as most of those starts put it in a ready hole in the layer. Its state is only the lowest that stayed whole."]}, "run_times": ["a search for a fragment's layers with the learned potential PET-MAD (132 atoms): 5,881 s on 16 vCPUs (AMD EPYC).", "anneals by molecular dynamics, and relaxations with a learned potential, and not DFT (104 atoms): 109 s on one shared H100.", "relaxations with a learned potential, and not DFT, 2 runs (104 to 117 atoms): 1 to 2 s each on one shared H100.", "rev-vdW-DF2 relaxation of a slab in our DFT code, 10 runs (104 to 117 atoms): 105 to 386 s each on 16 vCPUs (AMD EPYC, Intel Xeon).", "rev-vdW-DF2 single point on a slab in our DFT code, with a search for lower electronic states, 7 runs (104 to 117 atoms): 38 to 1,140 s each on 16 vCPUs (AMD EPYC, Intel Xeon).", "a search for a fragment's poses with the learned potential PET-MAD (109 atoms): 1,378 s on 16 vCPUs (AMD EPYC).", "a search for a fragment's poses among spectators with the learned potential PET-MAD (117 atoms): 1,369 s on 16 vCPUs (AMD EPYC).", "r²SCAN+rVV10 single point on a slab in our DFT code, with a search for lower electronic states, 4 runs (104 to 117 atoms): 171 to 850 s each on 16 vCPUs (AMD EPYC, Intel Xeon).", "optB88-vdW single point on a slab in our DFT code, with a search for lower electronic states, 4 runs (104 to 117 atoms): 51 to 294 s each on 16 vCPUs (AMD EPYC, Intel Xeon).", "RPBE single point on a slab in our DFT code, with a search for lower electronic states, 4 runs (104 to 117 atoms): 43 to 72 s each on 16 vCPUs (AMD EPYC, Intel Xeon).", "rev-vdW-DF2 force constants of an adsorbate by finite differences in our DFT code, 3 runs (117 atoms): 357 to 889 s each on 16 vCPUs (AMD EPYC).", "rev-vdW-DF2 relaxation with a molecule's height held in our DFT code, with the learned potential PET-MAD choosing the steps, 2 runs (117 atoms): 505 to 1,078 s each on 16 vCPUs (Intel Xeon)."]}